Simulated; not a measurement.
{"formula": "Mg4AgAu15", "space_group": "P4/mmm", "property": "Mössbauer parameters", "of": {"nucleus": "197Au"}, "method": {"name": "r²SCAN", "program": "dft", "known_error": "Those of linear gold(I) were 11 to 38% too small, and those of square-planar gold(III) up to 1.9 mm/s off, most of all where the measured one is near zero."}, "notes": ["Spin–orbit coupling is left out, which can move the gradients at and beside Au. In our tests it moved some heavy elements' by next to nothing, and Bi's in Bi₂Se₃ by over half."], "caution": "Some of these results are doubtful; see the notes after them.", "values": {"sites": {"Au1": {"isomer_shift_mm_per_s": null, "quadrupole_splitting_mm_per_s": -0.34}, "Au2": {"isomer_shift_mm_per_s": null, "quadrupole_splitting_mm_per_s": -0.91, "Vzz_1e21_V_per_m2": -8.59, "asymmetry": 0.05, "Vzz_axis": "at right angles to c"}, "Au3": {"isomer_shift_mm_per_s": null, "quadrupole_splitting_mm_per_s": -0.98, "Vzz_1e21_V_per_m2": -9.24, "asymmetry": 0, "Vzz_axis": "along c"}, "Au4": {"isomer_shift_mm_per_s": null, "quadrupole_splitting_mm_per_s": -0.88, "Vzz_1e21_V_per_m2": -8.32, "asymmetry": 0, "Vzz_axis": "along c"}, "Au5": {"isomer_shift_mm_per_s": null, "quadrupole_splitting_mm_per_s": -0.73, "Vzz_1e21_V_per_m2": -6.85, "asymmetry": 0.03, "Vzz_axis": "at right angles to c"}, "Au6": {"isomer_shift_mm_per_s": null, "quadrupole_splitting_mm_per_s": -0.92, "Vzz_1e21_V_per_m2": -8.65, "asymmetry": 0.02, "Vzz_axis": "at right angles to c"}}}, "structure": {"cell": {"a": 4.107, "c": 20.531}, "sites": [["Mg", "2g", 0, 0, 0.1992], ["Mg", "2g", 0, 0, 0.4], ["Ag", "1a", 0, 0, 0], ["Au", "1c", 0.5, 0.5, 0], ["Au", "2e", 0, 0.5, 0.5], ["Au", "2h", 0.5, 0.5, 0.2007], ["Au", "2h", 0.5, 0.5, 0.4001], ["Au", "4i", 0, 0.5, 0.1016], ["Au", "4i", 0, 0.5, 0.3002]], "relaxed_in": "r²SCAN", "starting_structure": "a calculated one from the Alexandria database"}, "ground_state": {"method": "r²SCAN", "program": "dft", "energy_above_hull_meV_per_atom": 14, "magnetic_order": "none"}, "notes_on_the_results": {"notes": ["The parameters are for atoms at rest. Velocities are for the γ ray of 77.3 keV. The splitting has the sign of eQVzz, for the ground level's tabulated quadrupole moment Q of +547 mb (Stone, IAEA, INDC(NDS)-0833, 2021). A site's number counts its element's sites in the structure's order.", "At Au1 the isomer shift comes out as −0.02 mm/s.", "At Au1, a coarser mesh of k-points changes the quadrupole splitting by 0.12 mm/s.", "So its gradient, in 10²¹ V/m², isn't given as a value: Vzz = −3.20 along c and η = 0.", "At Au2 the isomer shift comes out as +1.15 mm/s.", "At Au3 the isomer shift comes out as +1.09 mm/s.", "At Au4 the isomer shift comes out as +1.16 mm/s.", "At Au4, a coarser mesh of k-points changes the quadrupole splitting by 0.08 mm/s.", "At Au5 the isomer shift comes out as +0.56 mm/s.", "At Au6 the isomer shift comes out as +1.15 mm/s.", "At Au6, a coarser mesh of k-points changes the quadrupole splitting by 0.05 mm/s.", "By Löwdin's projections in the DFT code, Au2's d orbitals hold 9.79 electrons, and dxy + dx²−y² − (dxz + dyz)/2 − dz² is +0.02, with z along the axis of Vzz; Au3's d orbitals hold 9.79 electrons, and dxy + dx²−y² − (dxz + dyz)/2 − dz² is +0.02, with z along the axis of Vzz; Au6's d orbitals hold 9.79 electrons, and dxy + dx²−y² − (dxz + dyz)/2 − dz² is +0.02, with z along the axis of Vzz. These counts move charge from anions to cations, so they compare only between sites with like neighbours, and to about 0.03 electron. A positive imbalance makes Vzz more positive, but uneven p orbitals, which aren't counted, often outweigh it.", "The isomer shift is against a source in Pt, from the density at the nucleus by a straight line that is fitted to the measured shifts of 12 sites. It misses those by nearly a fifth of their range, so the shift isn't given as a value."]}, "run_times": {"this_property": ["r²SCAN single point with electric field gradients (20 atoms, 512 k-points): 3.1 min on 4 vCPUs (Intel Xeon).", "r²SCAN single point with electric field gradients on a coarser k-mesh as a check (20 atoms, 288 k-points): 1.9 min on 4 vCPUs (Intel Xeon).", "r²SCAN single point (20 atoms, 676 k-points): 63 s on 16 vCPUs (Intel Xeon).", "Together these used 37 vCPU-minutes."]}}